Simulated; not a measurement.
{"formula": "Ba8IrPt3", "space_group": "R-3m", "property": "optical response and colour of a metal", "method": {"name": "r²SCAN+rVV10", "program": "dft", "known_error": "In our tests on 21 metals, its reflectance near 633 nm missed the measured one by 4 percentage points in the median, but by 19 to 28 in copper, TiN and AuAl₂, and in an earlier test by 38 in VN."}, "notes": ["The spectrum is that of independent particles, without local fields or spin–orbit coupling. The free electrons' damping isn't calculated, but taken as 0.1 eV. The transitions between bands are smeared by 0.1 eV, and their lifetimes, which would smooth peaks and dips, are left out.", "A reflectance is a flat surface's at normal incidence, and the colour is that of its mirror reflection in daylight. They and ε are means over polarisations. The film is free-standing and has that mean ε, and the sunlight is AM1.5G. The sphere is far smaller than the wavelength, and a value for a range is a mean over photon energy. The dip is the lowest clear local minimum from 390 to 750 nm, and its place is only rough.", "Local fields would change ε most for light polarised perpendicular to its layers.", "The lowest plasmon is taken as the first energy at which ε₁ rises through zero with an ε₂ under 2, or under 5 if that zero is sharp. The strongest peak of energy loss can lie far higher."], "values": {"unscreened_plasma_energy_of_free_electrons_eV": 2.54, "least_unscreened_plasma_energy_over_polarisations_eV": 2.41, "polarisation_of_plasmon_and_onset": "none, as they are those of the mean ε", "lowest_plasmon_eV": 6.2, "interband_onset_eV": null, "reflectance_percent": {"450 nm": 25, "550 nm": 36, "633 nm": 31, "650 nm": 32}, "permittivity_at_633_nm": {"ε1": 2.0, "ε2": 6.7}, "dip_in_reflectance": {"wavelength_nm": 460, "reflectance_percent": 25}, "interband_ε2": {"0.5 eV": 31, "0.75 eV": 23, "1 eV": 15, "1.25 eV": 10, "1.5 eV": 9.4, "2 eV": 6.8, "3 eV": 5.4, "5 eV": 4.4}, "colour_CIELAB": {"L*": 65, "a*": -9, "b*": 10, "C*": 14}, "sunlight_absorbed_by_an_opaque_piece_percent": 59, "daylight_through_a_10_nm_film_percent": 49, "width_of_hyperbolic_range_eV": 0.0, "absorption_of_a_small_sphere_in_water_um2_per_um3": {"400 to 700 nm": 24, "700 to 1350 nm": 13}, "mean_interband_ε2_from_800_to_2500_nm": 17}, "structure": {"cell": {"a": 9.096, "c": 21.957}, "sites": [["Ba", "6c", 0, 0, 0.2589], ["Ba", "18h", 0.1622, 0.8378, 0.0748], ["Ir", "3a", 0, 0, 0], ["Pt", "9e", 0.5, 0, 0]], "relaxed_in": "r²SCAN+rVV10", "starting_structure": "a calculated one from the Alexandria database"}, "ground_state": {"method": "r²SCAN+rVV10", "program": "dft", "energy_above_hull_meV_per_atom": 21, "magnetic_order": "none"}, "notes_on_the_results": {"notes": ["The free electrons' plasma energy is 2.54 eV (2.6 across c and 2.4 along c). The mean ε₁ first rises through zero at 1.44 eV, but with an ε₂ of 9.7 that is too damped to count as a plasmon. The lowest zero that is sharp, or has little loss, is the plasmon at 6.20 eV. By axis, the lowest plasmons are: 6.19 eV (a zero at 1.36 eV is too damped) across c and 6.77 eV (a zero at 1.87 eV is too damped) along c.", "Up to 8 eV, the mean ε₂ of the transitions between bands has a local peak of 6.6 at 3.4 eV. It is already over 1 at 0.3 eV, the lowest energy that is looked at, so no onset is given. A clear window, in which it stays under 1 just above the plasmon, is looked for only where the plasmon lies under 5 eV.", "At 633 nm, depending on the polarisation, it reflects 30% across c and 33% along c, a contrast of 3 points.", "Between 0.5 and 5 eV, a small sphere of it in water absorbs with its most prominent peak at 2.52 eV, where its cross-section for each volume is 32 μm² per μm³ and ε is −0.10 + 3.8i for the polarisation that absorbs most. By 5 eV that cross-section has risen further, to 101. The sphere's plasmon needs ε₁ near −3.5 and a small ε₂.", "From 1.36 eV to 1.86 eV, ε₁ is negative for one polarisation and positive for another, and that is the widest of several such stretches. But to count as hyperbolic it has to be larger in size than ε₂ in both, and no such range is 0.05 eV wide. Within that stretch it comes nearest at 1.79 eV, where ε is 0.90 + 7.5i across c and −0.85 + 6.5i along c."]}, "run_times": {"this_property": ["r²SCAN+rVV10 single point with independent-particle optics (12 atoms, 5×5×5 k-mesh, 273 bands, k·p interpolation between the k-points): 2.8 min on 4 vCPUs (AMD EPYC)."]}}